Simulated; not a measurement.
{"formula": "LaPtAl6", "space_group": "P4/mmm", "property": "Bader charges", "method": {"name": "r²SCAN, with Bader's analysis of the density", "program": "our DFT code", "known_error": "In our tests on over 100 crystals, our DFT code's and VASP's mean charges of an element differed by 0.01 e in the median, and by about 0.3 e at most, in perchlorates, where our DFT code's match a calculation with all the electrons."}, "notes": ["A Bader charge is not an oxidation state: in a salt it's usually smaller, and in an alloy it also counts how the atoms share the space.", "Our own script averages the atoms' charges, and gives any maximum of the density on a bond between two like atoms of a non-metal or metalloid to those atoms.", "Electrons between the atoms, as in an electride, count as an atom's unless the density has a maximum there.", "The values leave out spin–orbit coupling."], "caution": "Some of these results are doubtful; see the notes after them.", "values": {"mean_charges_e": {"La": 1.35, "Pt": -4.29, "Al": null}, "mean_basin_volumes_Å3": {"La": 23.6, "Pt": 38.9, "Al": 15.0}, "electrons_outside_the_atoms_per_formula_unit": null}, "structure": {"cell": {"a": 4.318, "c": 8.378}, "sites": [["La", "1a", 0, 0, 0], ["Pt", "1b", 0, 0, 0.5], ["Al", "2h", 0.5, 0.5, 0.1495], ["Al", "4i", 0, 0.5, 0.3358]], "relaxed_in": "r²SCAN", "starting_structure": "a calculated one from the Alexandria database"}, "ground_state": {"method": "r²SCAN", "program": "our DFT code", "energy_above_hull_meV_per_atom": 0, "magnetic_order": "none"}, "notes_on_the_results": {"notes": ["The density has maxima away from the nuclei, whose 0.62 electrons per formula unit belong to no atom.", "Some are so faint that a small change of the density could remove them. Al has +0.59 e with them and about +0.49 without, so its charge is not settled.", "The basins leave out 2% of the cell, where the density is under 0.001 electrons per bohr³ or belongs to no atom."]}, "run_times": {"this_property": ["Our DFT code, r²SCAN single point with Bader charges (8 atoms, 512 k-points): 15 s on 4 vCPUs (AMD EPYC)."]}}